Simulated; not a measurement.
{"formula": "Pd5Au2Te", "space_group": "I4/mmm", "property": "plasma frequency and Fermi velocity", "method": {"name": "r²SCAN", "program": "The DFT code and BoltzTraP2 26.3.1", "known_error": "In our tests on 28 metals, its plasma frequencies missed the measured ones by 13% in the median and were mostly too high, most of all in the magnets Fe and FeSn, at 1.7 and 2.6 times the measured."}, "notes": ["BoltzTraP2 interpolated the bands from 918 irreducible k-points. The sums over the Fermi surface are at 300 K, without spin–orbit coupling. The plasma frequency is Drude's, unscreened. All electrons are taken to have one mean free path λ, which isn't calculated. Correlations that make electrons heavier are left out."], "structure": {"cell": {"a": 4.132, "c": 15.338}, "sites": [["Pd", "2a", 0, 0, 0], ["Pd", "8g", 0, 0.5, 0.1236], ["Au", "4e", 0, 0, 0.2495], ["Te", "2b", 0, 0, 0.5]], "relaxed_in": "r²SCAN", "starting_structure": "a calculated one from the Alexandria database"}, "values": {"plasma_frequency_eV": 4.52, "rms_fermi_velocity_1e5_m_per_s": 4.5, "resistivity_times_mean_free_path_1e-16_ohm_m2": 11.7, "lowest_plasma_frequency_eV": 4.44, "highest_plasma_frequency_eV": 4.69, "resistivity_times_mean_free_path_along_best_axis_1e-16_ohm_m2": 11.7, "resistivity_times_mean_free_path_along_worst_axis_1e-16_ohm_m2": 11.8}, "ground_state": {"method": "r²SCAN", "program": "dft", "energy_above_hull_meV_per_atom": 29, "magnetic_order": "none"}, "notes_on_the_results": {"notes": ["The plasma frequency is 4.44 eV in the ab plane and 4.69 along c, with a root mean square of 4.52. On their own k-mesh, these sums have 0.63 states per eV and atom at the Fermi level.", "The resistivity times λ is 11.7 × 10⁻¹⁶ Ω m² in the ab plane and 11.8 along c, with a harmonic mean of 11.7."]}, "run_times": {"this_property": ["r²SCAN single point with band energies, 2 runs (8 atoms, 400 k-points): 14 s (bands at 60 k-points) and 23 s (bands at 161 k-points) on 4 vCPUs (AMD EPYC).", "r²SCAN single point with band energies, 5 runs (8 atoms, 400 k-points): from 10 s (bands at 320 k-points) to 19 s (bands at 918 k-points) on 16 vCPUs (AMD EPYC), summing to 70 s.", "BoltzTraP2, band interpolation and Boltzmann transport, 4 runs (8 atoms, 5 bands): from 5 s (161 irreducible k-points) to 9 s (918 irreducible k-points) on 4 vCPUs (AMD EPYC), summing to 27 s.", "Together these used 23 vCPU-minutes."]}}